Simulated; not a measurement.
{"formula": "Ca2NbMoO6", "space_group": "P2_1/c", "property": "band gap", "method": {"name": "HSE06, without phonons or spin–orbit coupling", "program": "dft", "known_error": "In our one test on a magnet of a 4d or 5d metal HSE06's gap was about 2 eV wider than the measured one, and in 44 magnetic insulators of 3d metals it missed by 0.7 eV on average."}, "notes": ["An atomic sphere holds only a third to three quarters of a 4d or 5d ion's spin.", "Coordinates of k are in the reciprocal axes of the conventional cell.", "The remaining notes are on the crystal's structure and ground state.", "A non-collinear magnetic order, of which none was calculated, may be lower.", "The gap in r²SCAN+U may be too narrow, but a U on Mo or W can also open a gap in a crystal that is really a metal.", "r²SCAN+U can choose the wrong magnetic order, or give one to a crystal that really has none."], "caution": "Some of these results are doubtful; see the notes after them.", "values": {"band_gap_eV": 1.84, "gap_type": "indirect", "valence_top_at": "zone-boundary point k = (0.5, 0.5, −1)", "conduction_bottom_at": "Γ", "least_direct_gap_eV": 2.11, "least_direct_gap_at": "zone-boundary point k = (0, 0, 0.5)", "sizes_of_the_largest_moments_within_atomic_spheres_μB": {"Mo": 1.64}}, "structure": {"cell": {"a": 5.483, "b": 5.678, "c": 9.6, "beta": 125.04}, "sites": [["Ca", "4e", 0.2392, 0.0534, 0.7522], ["Nb", "2a", 0, 0, 0], ["Mo", "2d", 0.5, 0, 0.5], ["O", "4e", 0.1351, 0.211, 0.4447], ["O", "4e", 0.2457, 0.6932, 0.4521], ["O", "4e", 0.3414, 0.0365, 0.2422]], "relaxed_in": "r²SCAN+U (U = 2.7 eV on Mo)", "starting_structure": "a guess, made by putting other elements into a known structure and scaling its cell"}, "ground_state": {"method": "r²SCAN+U", "program": "dft", "energy_above_hull_meV_per_atom": 0, "band_gap_eV": 1.95, "magnetic_order": "antiferromagnetic"}, "notes_on_the_results": {"notes": ["HSE06 can hold up moments and open a false gap in a compound of a 4d or 5d metal that is really a metal, as many ruthenates and molybdates are.", "The remaining notes are on the crystal's structure and ground state.", "In rougher runs, whose k-points may differ, another magnetic order lies only 0.5 meV per Mo above the one that is given, and has a gap in r²SCAN+U that is about 0.3 eV wider."]}, "run_times": {"this_property": ["HSE06 single point with band energies (20 atoms, 36 k-points, bands at 7 k-points, spin-polarised): 57 s on 16 vCPUs (AMD EPYC).", "PBEsol+U single point (20 atoms, 12 k-points, spin-polarised): 11 s on 4 vCPUs (AMD EPYC).", "HSE06 single point (20 atoms, 36 k-points, spin-polarised): 41 s on 16 vCPUs (AMD EPYC).", "Together these used 27 vCPU-minutes."]}}